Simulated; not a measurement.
{"series": "The cleavage of L1₂ Ni3Ge", "what_changes": "the plane", "about": "These values are gathered from the members' own records, and the series may have further members that aren't given here. A pair of members is compared in the methods that have both. The methods disagree on it if two put it in opposite orders, each by more than any stated margin, and it's otherwise too close to tell if one is within that margin. Signs are counted likewise. A percentage is null where the mean size is within the margin. Agreement between methods doesn't show that they're right.", "quantities": [{"quantity": "the lowest relaxed work of separation, in J/m²", "methods_and_checks": ["The work of separation is the energy to part the crystal at a cut, per unit area, and so is the sum of the two new faces' energies. The rigid one moves the two sides apart with no atom relaxed, and the traction is its slope with the opening. r²SCAN relaxed a member in VASP 6.6.1 (a patched build), and any other functional is a single point on its structures, strained to its own lattice but for HSE06 and r²SCAN+rVV10. The main method missed its check against published measurements, most of them taken from abstracts or at second hand: Griffith's toughness was off by 64% (1.3 MPa√m) at the median of 12 measured planes of metallic crystals, and too low in 9, as plastic flow adds to the real one, and the order was right in 60% of the pairs whose measurements differ by over 30%. The plane of lowest toughness was one that is seen to cleave most readily in 36 of 47 crystals."], "members": [{"member": "(1 0 0)", "note": "From either of two starts, a single point for PBEsol's value kept under half the moments of the state that it repeats, so it may be another magnetic state's. From either of two starts, a single point for RPBE's value kept under half the moments of the state that it repeats, so it may be another magnetic state's. r²SCAN gave the host's atoms at the faces moments of up to 0.55 μB, though the crystal isn't a magnet. It tends to overstate metals' magnetism.", "r2SCAN": 4.68, "PBEsol": 4.99, "RPBE": 3.71, "r2SCAN+rVV10": 5.34}, {"member": "(1 1 1)", "note": "From either of two starts, a single point for PBEsol's value kept under half the moments of the state that it repeats, so it may be another magnetic state's. From either of two starts, a single point for RPBE's value kept under half the moments of the state that it repeats, so it may be another magnetic state's. r²SCAN+rVV10 gave no result. Its run crashed, or ran out of time or memory. r²SCAN gave the host's atoms at the faces moments of up to 0.33 μB, though the crystal isn't a magnet. It tends to overstate metals' magnetism.", "r2SCAN": 3.64, "PBEsol": 3.95, "RPBE": 2.84}], "agreement": {"margin": 0.03, "all methods": {"on_each_member's_sign": {"agree": 2, "disagree": 0}, "on_each_pair's_order": {"agree": 1, "disagree": 0}}, "PBEsol against r2SCAN": {"on_each_member's_sign": {"agree": 2, "disagree": 0}, "on_each_pair's_order": {"agree": 1, "disagree": 0}, "mean_difference": 0.31, "mean_absolute_difference_as_percent_of_the_mean_size": 7.5, "mean_absolute_difference_in_changes_between_members_as_percent_of_their_mean_size": 0.0}, "RPBE against r2SCAN": {"on_each_member's_sign": {"agree": 2, "disagree": 0}, "on_each_pair's_order": {"agree": 1, "disagree": 0}, "mean_difference": -0.885, "mean_absolute_difference_as_percent_of_the_mean_size": 21.3, "mean_absolute_difference_in_changes_between_members_as_percent_of_their_mean_size": 16.3}}}, {"quantity": "the rigid work of separation, in J/m²", "methods_and_checks": ["The work of separation is the energy to part the crystal at a cut, per unit area, and so is the sum of the two new faces' energies. The rigid one moves the two sides apart with no atom relaxed, and the traction is its slope with the opening. r²SCAN relaxed a member in VASP 6.6.1 (a patched build), and any other functional is a single point on its structures, strained to its own lattice but for HSE06 and r²SCAN+rVV10. The main method missed its check against published measurements, most of them taken from abstracts or at second hand: Griffith's toughness was off by 64% (1.3 MPa√m) at the median of 12 measured planes of metallic crystals, and too low in 9, as plastic flow adds to the real one, and the order was right in 60% of the pairs whose measurements differ by over 30%. The plane of lowest toughness was one that is seen to cleave most readily in 36 of 47 crystals."], "members": [{"member": "(1 0 0)", "note": "From either of two starts, a single point for PBEsol's value kept under half the moments of the state that it repeats, so it may be another magnetic state's. From either of two starts, a single point for RPBE's value kept under half the moments of the state that it repeats, so it may be another magnetic state's. r²SCAN gave the host's atoms at the faces moments of up to 0.55 μB, though the crystal isn't a magnet. It tends to overstate metals' magnetism.", "r2SCAN": 4.75, "PBEsol": 5.07, "RPBE": 3.77, "r2SCAN+rVV10": 5.43}, {"member": "(1 1 1)", "note": "From either of two starts, a single point for PBEsol's value kept under half the moments of the state that it repeats, so it may be another magnetic state's. From either of two starts, a single point for RPBE's value kept under half the moments of the state that it repeats, so it may be another magnetic state's. r²SCAN+rVV10 gave no result. Its run crashed, or ran out of time or memory. r²SCAN gave the host's atoms at the faces moments of up to 0.33 μB, though the crystal isn't a magnet. It tends to overstate metals' magnetism.", "r2SCAN": 3.71, "PBEsol": 3.99, "RPBE": 2.88}], "agreement": {"margin": 0.03, "all methods": {"on_each_member's_sign": {"agree": 2, "disagree": 0}, "on_each_pair's_order": {"agree": 1, "disagree": 0}}, "PBEsol against r2SCAN": {"on_each_member's_sign": {"agree": 2, "disagree": 0}, "on_each_pair's_order": {"agree": 1, "disagree": 0}, "mean_difference": 0.3, "mean_absolute_difference_as_percent_of_the_mean_size": 7.1, "mean_absolute_difference_in_changes_between_members_as_percent_of_their_mean_size": 3.8}, "RPBE against r2SCAN": {"on_each_member's_sign": {"agree": 2, "disagree": 0}, "on_each_pair's_order": {"agree": 1, "disagree": 0}, "mean_difference": -0.905, "mean_absolute_difference_as_percent_of_the_mean_size": 21.4, "mean_absolute_difference_in_changes_between_members_as_percent_of_their_mean_size": 14.4}}}, {"quantity": "the peak of the rigid traction, in GPa", "methods_and_checks": ["The work of separation is the energy to part the crystal at a cut, per unit area, and so is the sum of the two new faces' energies. The rigid one moves the two sides apart with no atom relaxed, and the traction is its slope with the opening. r²SCAN relaxed a member in VASP 6.6.1 (a patched build), and any other functional is a single point on its structures, strained to its own lattice but for HSE06 and r²SCAN+rVV10. The main method missed its check against published measurements, most of them taken from abstracts or at second hand: Griffith's toughness was off by 64% (1.3 MPa√m) at the median of 12 measured planes of metallic crystals, and too low in 9, as plastic flow adds to the real one, and the order was right in 60% of the pairs whose measurements differ by over 30%. The plane of lowest toughness was one that is seen to cleave most readily in 36 of 47 crystals."], "members": [{"member": "(1 0 0)", "note": "From either of two starts, a single point for PBEsol's value kept under half the moments of the state that it repeats, so it may be another magnetic state's. From either of two starts, a single point for RPBE's value kept under half the moments of the state that it repeats, so it may be another magnetic state's. r²SCAN gave the host's atoms at the faces moments of up to 0.55 μB, though the crystal isn't a magnet. It tends to overstate metals' magnetism.", "r2SCAN": 32.8, "PBEsol": 33.6, "RPBE": 26.7, "r2SCAN+rVV10": 35.0}, {"member": "(1 1 1)", "note": "From either of two starts, a single point for PBEsol's value kept under half the moments of the state that it repeats, so it may be another magnetic state's. From either of two starts, a single point for RPBE's value kept under half the moments of the state that it repeats, so it may be another magnetic state's. r²SCAN+rVV10 gave no result. Its run crashed, or ran out of time or memory. r²SCAN gave the host's atoms at the faces moments of up to 0.33 μB, though the crystal isn't a magnet. It tends to overstate metals' magnetism.", "r2SCAN": 28.5, "PBEsol": 29.2, "RPBE": 22.9}], "agreement": {"margin": 0.3, "all methods": {"on_each_member's_sign": {"agree": 2, "disagree": 0}, "on_each_pair's_order": {"agree": 1, "disagree": 0}}, "PBEsol against r2SCAN": {"on_each_member's_sign": {"agree": 2, "disagree": 0}, "on_each_pair's_order": {"agree": 1, "disagree": 0}, "mean_difference": 0.75, "mean_absolute_difference_as_percent_of_the_mean_size": 2.4, "mean_absolute_difference_in_changes_between_members_as_percent_of_their_mean_size": 2.3}, "RPBE against r2SCAN": {"on_each_member's_sign": {"agree": 2, "disagree": 0}, "on_each_pair's_order": {"agree": 1, "disagree": 0}, "mean_difference": -5.85, "mean_absolute_difference_as_percent_of_the_mean_size": 19.1, "mean_absolute_difference_in_changes_between_members_as_percent_of_their_mean_size": 11.6}}}, {"quantity": "Griffith's toughness at its least, in MPa√m", "methods_and_checks": ["The work of separation is the energy to part the crystal at a cut, per unit area, and so is the sum of the two new faces' energies. The rigid one moves the two sides apart with no atom relaxed, and the traction is its slope with the opening. r²SCAN relaxed a member in VASP 6.6.1 (a patched build), and any other functional is a single point on its structures, strained to its own lattice but for HSE06 and r²SCAN+rVV10. The main method missed its check against published measurements, most of them taken from abstracts or at second hand: Griffith's toughness was off by 64% (1.3 MPa√m) at the median of 12 measured planes of metallic crystals, and too low in 9, as plastic flow adds to the real one, and the order was right in 60% of the pairs whose measurements differ by over 30%. The plane of lowest toughness was one that is seen to cleave most readily in 36 of 47 crystals."], "members": [{"member": "(1 0 0)", "note": "From either of two starts, a single point for PBEsol's value kept under half the moments of the state that it repeats, so it may be another magnetic state's. From either of two starts, a single point for RPBE's value kept under half the moments of the state that it repeats, so it may be another magnetic state's. r²SCAN gave the host's atoms at the faces moments of up to 0.55 μB, though the crystal isn't a magnet. It tends to overstate metals' magnetism.", "r2SCAN": 1.11}, {"member": "(1 1 1)", "note": "From either of two starts, a single point for PBEsol's value kept under half the moments of the state that it repeats, so it may be another magnetic state's. From either of two starts, a single point for RPBE's value kept under half the moments of the state that it repeats, so it may be another magnetic state's. r²SCAN+rVV10 gave no result. Its run crashed, or ran out of time or memory. r²SCAN gave the host's atoms at the faces moments of up to 0.33 μB, though the crystal isn't a magnet. It tends to overstate metals' magnetism.", "r2SCAN": 1.02}]}]}